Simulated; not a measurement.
{"property": "migration barrier, by several methods", "host": "SiO2", "host_structure": "α-quartz", "defect": "interstitial Fe", "charge": 2, "unpaired_electrons": 4, "definition": "The highest point of the lowest path that was found on which the guest can travel without end in at least one direction, counted from the defect's lowest form (a form is a relaxed local minimum), at a fixed charge and spin. As for diffusion in equilibrium, the path needn't pass through that form, though a guest that starts there has to get out of it first. The guest may take a host atom's site while that atom stays beside it (within 3.3 Å for the lowest form, unless the path has a lower one, and about 4.7 Å on the way, or 0.3 Å more in the larger cell). It leaves out the energy to form the defect, and any trapping at others. That path is r²SCAN's, for travel along [0 0 1]. A rough first look in r²SCAN tried the charges +3, +2, +1 and 0. This one was taken as the lowest of those over part of the gap. It needn't be the stable one at a given Fermi level.", "in_every_method": "The structures are r²SCAN's, in fixed supercells on the host's r²SCAN lattice, and the other methods' values are at those. A method shares the doubts of those that it builds on. There is no zero-point, thermal or spin–orbit term, and the two functionals have no added dispersion term. The number of unpaired electrons is held. A charged cell has a uniform background, and no correction, which would nearly cancel in a barrier.", "check_against_measurements": "The only measured barriers of interstitials in oxides were of H, Li and He in TiO₂, SnO₂ and In₂O₃. The methods agreed far better with each other than with those. The search can miss a lower form or path, which no later method would mend, and a measured barrier can include trapping or be along a harder direction.", "methods": [{"method": "r²SCAN", "program": "dft", "how": "Plane-wave PAW DFT, on the host's r²SCAN lattice, with the supercell fixed and all atoms free. Forms were relaxed from many starts and joined by climbing-image elastic bands, in r²SCAN at 420 eV, in 72 sites with one mean-value k-point. The search then went on from its low forms and hops in 243 sites with the Γ point. In all it took 80 relaxations and 34 bands in r²SCAN. r²SCAN's barrier is from single points on the deciding structures, at 520 eV with one mean-value k-point. Those runs were made earlier, and aren't among the times below.", "known_error": "It missed 5 measured barriers in oxides by 0.42 eV on average (at worst 1.16 too low).", "barrier_eV": 0.09}, {"method": "HSE06", "program": "dft", "how": "r²SCAN's value, plus the change from r²SCAN to HSE06 in self-consistent single points, in 72 sites at 520 eV with one mean-value k-point.", "known_error": "It missed 5 measured barriers in oxides by 0.44 eV on average (at worst 1.17 too low).", "barrier_eV": 0.09}, {"method": "RPA+ on r²SCAN's orbitals", "program": "dft", "how": "r²SCAN's value, plus the change from r²SCAN to exact exchange with random-phase correlation and a local short-range correction, evaluated once on r²SCAN's orbitals. That is for the whole cell of 72 sites at 500 eV, without the cores' correlation, at the one k-point (½, ½, 0).", "known_error": "It missed 5 measured barriers in oxides by 0.47 eV on average (at worst 1.16 too low). Another k-point moved its change by up to 0.24 eV in a test with a small gap, and by 0.03 or less in four others.", "barrier_eV": 0.11, "each_run_with_its_scf": ["9.6 minutes on 32 vCPUs, with 18 GiB", "10.1 minutes on 32 vCPUs, with 18 GiB"]}, {"method": "RPA+ on HSE06's orbitals", "program": "dft", "how": "HSE06's value, plus the change from HSE06 to exact exchange with random-phase correlation and a local short-range correction, evaluated once on HSE06's orbitals. That is for the whole cell of 72 sites at 500 eV, without the cores' correlation, at the one k-point (½, ½, 0).", "known_error": "It missed 5 measured barriers in oxides by 0.47 eV on average (at worst 1.16 too low). Other k-points moved its change by up to 0.05 eV in five hops in Si and Ge.", "barrier_eV": 0.09, "each_run_with_its_scf": ["13.2 minutes on 32 vCPUs, with 23 GiB", "12.3 minutes on 32 vCPUs, with 23 GiB"]}, {"method": "CCSD(T) embedded in RPA+", "program": "dft", "how": "The value in RPA+ on HSE06's orbitals, plus the change when coupled cluster with singles, doubles and perturbative triples replaces it for 46 electrons on and around 1 Fe and 4 O, in the same cell and at the same k-point. It keeps about 8 to 11 virtual natural orbitals for each occupied one, with an MP2 correction for more. The rest of the crystal stays in RPA+.", "known_error": "It missed 5 measured barriers in oxides by 0.46 eV on average (at worst 1.13 too low). A larger region or more virtual orbitals moved it by up to 0.03 eV in five simple closed-shell hops.", "barrier_eV": 0.08, "each_run_with_its_scf_and_rpa": ["38.2 minutes on 32 vCPUs, with 42 GiB", "35.3 minutes on 32 vCPUs, with 42 GiB"]}], "warnings_in_those_runs": {"correlation_precision": "With these settings, the correlated method runs partly below double precision."}, "structures": {"about": "r²SCAN's places in the smaller cell, in Å, of the atoms near the change, at the minimum and then at the saddle, where like atoms are paired by nearness. The saddle needn't lie beside the minimum, so the arrows needn't show a single hop, and an atom's periodic image may be nearer to the guest than the place that is shown. A star marks CCSD(T)'s region.", "unit_cell_ang": [[4.921, 0.0, 0.0], [-2.46, 4.262, 0.0], [0.0, 0.0, 5.416]], "supercell_ang": [[9.842, 0.0, 0.0], [-4.921, 8.523, 0.0], [0.0, 0.0, 10.833]], "atoms": ["Fe* 0.00 0.00 0.00 → -0.08 0.04 0.83", "O* 1.61 -1.15 0.23 → 1.54 -1.02 0.22", "O* -1.80 0.81 -0.27 → -1.70 0.70 -0.18", "O* 1.42 1.03 1.43 → 1.52 1.08 1.54", "O* -1.47 -0.58 1.77 → -1.67 -0.61 1.92", "O 0.19 1.74 -1.47 → 0.30 1.69 -1.45", "O 0.24 -1.56 -1.81 → 0.32 -1.64 -1.98", "Si 2.60 -0.01 0.96 → 2.64 0.03 0.89", "Si -2.72 0.05 0.91 → -2.82 0.04 0.88", "Si -1.30 2.23 -1.00 → -1.18 2.10 -0.96", "Si 1.41 -2.33 -0.95 → 1.39 -2.24 -0.94", "O 0.43 -1.65 3.21 → 0.32 -1.62 3.22", "Si -1.04 -1.94 2.63 → -1.17 -2.02 2.71", "Si 1.32 2.21 2.63 → 1.39 2.29 2.70"]}, "run_times": ["r²SCAN single point, in the DFT code, 2 runs (73 atoms): 14 to 18 s each on 16 vCPUs (AMD EPYC).", "HSE06 single point, in the DFT code, 2 runs (73 atoms): 100 to 103 s each on 16 vCPUs (AMD EPYC).", "RPA+ single point on r²SCAN's orbitals, in the DFT code, 2 runs (73 atoms): 578 to 606 s each on 32 vCPUs (AMD EPYC).", "RPA+ single point on HSE06's orbitals, in the DFT code, 2 runs (73 atoms): 737 to 792 s each on 32 vCPUs (AMD EPYC).", "CCSD(T) within RPA+ single point on HSE06's orbitals, in the DFT code, 2 runs (73 atoms): 2,120 to 2,296 s each on 32 vCPUs (AMD EPYC)."]}